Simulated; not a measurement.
{"formula": "SrCO3", "space_group": "Pnma", "property": "surface energy and band edges", "of": {"face": "(1 0 1)", "termination": "2 O, with SrC at 0.35 Å beneath it as cut"}, "method": {"name": "r²SCAN on a slab, with HSE06 for the band edges that are marked so", "program": "dft", "known_error": "In our tests on ten faces, ionisation energies were on average 0.4 eV off in HSE06 and 0.8 in r²SCAN, and up to 1.1 and 1.7 too low (MgO), and seven faces' affinities 0.3 and 0.4 eV off on average, and up to 0.9 and 1.2; the surface energy is untested."}, "notes": ["The band edges are the crystal's own, and leave out the face's states in the gap.", "The cut breaks 15.1 Sr–O (2.59 to 2.67 Å) bonds per nm², for the two new faces together.", "The slab is bare and stoichiometric. A learned potential (PET-OMat) chose its cut and starting positions, from which r²SCAN relaxed it, with its middle held. A reconstruction may have been missed.", "The remaining notes are on the crystal's structure and ground state.", "The gap in r²SCAN is typically 20 to 30% too narrow, by our tests."], "values": {"surface_energy_J_per_m2": 0.53, "ionisation_energy_eV": 5.82, "electron_affinity_eV": 0.69, "ionisation_energy_hse06_eV": 6.73, "electron_affinity_hse06_eV": 0.29, "filled_surface_states_above_valence_top_eV": 0.31, "tensile_surface_stress_averaged_over_directions_N_per_m": 0.2, "outer_atoms_move_out_from_slab_middle_A": {"O": -0.09}}, "structure": {"cell": {"a": 5.987, "b": 5.114, "c": 8.434}, "sites": [["Sr", "4c", 0.2434, 0.25, 0.0837], ["C", "4c", 0.087, 0.25, 0.7416], ["O", "4c", 0.0963, 0.25, 0.5894], ["O", "8d", 0.0876, 0.0321, 0.8183]], "relaxed_in": "r²SCAN", "starting_structure": "a measured one from the Crystallography Open Database", "slab": {"atoms": 100, "thickness_A": 24.4, "surface_cell": {"a": 5.11, "b": 10.34, "gamma": 90.0}}}, "ground_state": {"method": "r²SCAN", "program": "dft", "energy_above_hull_meV_per_atom": 0, "magnetic_order": "none"}, "run_times": {"this_property": ["The learned potential PET-OMat, first guess at the structure, which DFT may not use (20 atoms): 17 s on 4 vCPUs (AMD EPYC).", "The learned potential PET-OMat, screening and relaxations of candidate slabs, 3 runs (at most 128 atoms): from 2.0 min (1 face) to 8.9 min (14 faces) on 16 vCPUs (AMD EPYC), summing to 13 min.", "r²SCAN relaxation in a fixed cell (60 atoms, 8 k-points, cell with vacuum, 6 steps): 4 s on one H100 GPU.", "r²SCAN relaxation in a fixed cell, 4 runs (cell with vacuum): from 16 s (40 atoms, 12 k-points, 6 steps) to 48 s (100 atoms, 8 k-points, 4 steps) on 16 vCPUs (AMD EPYC), summing to 1.9 min.", "r²SCAN relaxation in a fixed cell (40 atoms, 8 k-points, cell with vacuum, 5 steps): 37 s on 4 vCPUs (AMD EPYC 9R45).", "r²SCAN single point, 7 runs: from 7 s (20 atoms, 60 k-points) to 40 s (60 atoms, 8 k-points, cell with vacuum) on 4 vCPUs, summing to 2.4 min.", "r²SCAN single point, 5 runs (cell with vacuum): from 15 s (40 atoms, 16 k-points) to 34 s (100 atoms, 8 k-points) on 16 vCPUs (AMD EPYC), summing to 1.8 min.", "r²SCAN single point with band energies, 3 runs (cell with vacuum): from 38 s (60 atoms, 12 k-points, bands at 22 k-points) to 71 s (100 atoms, 8 k-points, bands at 18 k-points) on 16 vCPUs (AMD EPYC), summing to 2.7 min.", "r²SCAN single point with band energies, 2 runs (20 atoms, bands at 1 k-point): 9 s (24 k-points) and 9 s (36 k-points) on 4 vCPUs (AMD EPYC).", "HSE06 single point with band energies (20 atoms, 24 k-points, bands at 1 k-point): 16 s on 16 vCPUs (AMD EPYC).", "HSE06 single point, 3 runs (cell with vacuum): from 3.1 min (40 atoms, 9 k-points) to 18 min (60 atoms, 6 k-points) on 16 vCPUs (AMD EPYC), summing to 26 min.", "Together these used 12 vCPU-hours and 4 s of an H100.", "These runs were for 3 cuts of its faces together."]}}